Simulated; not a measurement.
{"formula": "Na14Mn2O9", "space_group": "P-3", "property": "lattice thermal conductivity", "of": {"temperature_K": 300}, "method": {"name": "the phonons' Boltzmann equation with three-phonon, four-phonon and isotope scattering but none by spins, and wave-like tunnelling between branches, on forces from r²SCAN+U", "program": "The DFT code, phono3py 4.13 and FourPhonon 1.3, with our own scripts for the force constants", "known_error": "In our test of r²SCAN near 300 K on 7 crystals with such strongly damped phonons, it was typically a factor of 1.4 from the measured value, and mostly too low. None of those was a metal or a magnet, or held hydrogen."}, "notes": ["The conductivity is a mean over directions, for the perfect lattice as it is at 0 K, whether or not that survives to this temperature.", "The force constants were fitted to the forces in 56 randomly displaced supercells, with Born charges found by perturbation theory with PBEsol+U, on the crystal as relaxed in that, with a U of 3.9 eV on Mn.", "The forces are those of the ferromagnetic state that was calculated, at 0 K. Heat that the spins carry is left out, and so is their scattering of phonons. That scattering would lower the lattice's part, above all where the spins are disordered. In our test at 300 K, MnF₂, MnO and MnTe, and NiO and Fe₂O₃ with a U, came out at 0.7 to 1.4 times their measured conductivities, but Cr₂O₃ at 3.4 times.", "The strongest bonds set the cubic forces' share, which says little of a loosely held atom.", "The carriers' medians are weighted by the heat that each mode carries, and that of the free path needn't be the product of the other two. These medians follow whichever modes still carry the heat, so more scattering can raise them.", "Branches are counted from the lowest at each wavevector.", "The phonons' mesh has 245 wavevectors, and a listed mode's share of the heat is that of all its equivalent wavevectors together. The modes nearest Γ also stand for the longer waves that the mesh misses, so their shares, and those of the lowest frequencies, depend on the mesh.", "Tunnelling between branches is in the conductivity, and is left out of the shares of the heat and of the medians.", "An element's sites are numbered in the order in which the structure lists them.", "The heat capacity and the diffusivity too are the vibrations' alone.", "Wavevectors q are in the reciprocal axes of the conventional cell.", "The remaining notes are on the crystal's structure and ground state.", "In our tests on oxides of divalent Mn or Ni, the gap in r²SCAN with a U was mostly too narrow, by up to 1.8 eV.", "r²SCAN+U can choose the wrong magnetic order, or give one to a crystal that really has none."], "caution": "Some of these results are doubtful; see the notes after them.", "structure": {"cell": {"a": 6.625, "c": 9.287}, "sites": [["Na", "2c", 0, 0, 0.2522], ["Na", "6g", 0.0398, 0.36, 0.0912], ["Na", "6g", 0.0663, 0.6901, 0.4088], ["Mn", "2d", "1/3", "2/3", 0.7379], ["O", "1a", 0, 0, 0], ["O", "2d", "1/3", "2/3", 0.9615], ["O", "6g", 0.0525, 0.6953, 0.6625]], "relaxed_in": "r²SCAN+U (U = 1.7 eV on Mn)", "starting_structure": "a measured one from the Crystallography Open Database"}, "values": {"conductivity_W_per_m_K": 4.1, "conductivity_by_axis_W_per_m_K": {"a": 4.2, "b": 4.2, "c": 4.0}, "isotopically_pure_conductivity_W_per_m_K": 4.1, "conductivity_in_100_nm_grains_W_per_m_K": 3.0, "conductivity_by_axis_within_one_100_nm_grain_W_per_m_K": {"a": 3.0, "b": 3.0, "c": 2.9}, "frequency_below_which_heat_is_carried_in_100_nm_grains_cm-1": {"50%": 68, "90%": 176}, "percent_of_heat_by_the_lowest_three_branches_in_100_nm_grains": 72, "lattice_thermal_diffusivity_mm2_per_s": 1.6, "isochoric_heat_capacity_MJ_per_m3_K": 2.57, "heat_carriers": {"median_free_path_nm": 41, "median_speed_km_per_s": 3.5, "median_lifetime_ps": 8.8, "percent_of_heat_capacity_that_carries_half_the_heat": 0.51}, "frequency_below_which_heat_is_carried_cm-1": {"50%": 59, "90%": 122}, "percent_of_heat_by_frequency_cm-1": {"0 to 40": 28, "40 to 60": 22, "60 to 80": 20, "80 to 100": 15, "100 to 120": 4, "120 to 140": 1, "140 to 160": 1, "160 to 180": 1, "180 to 200": 2, "over 200": 5}, "percent_of_heat_by_branch": {"1": 20, "2": 38, "3": 22, "4": 5, "5": 4, "6": 1, "7 to 75": 10}, "modes_that_carry_the_most_heat": [{"branch": 2, "at": "q = (1/7, 0, 0)", "equivalent_wavevectors": 6, "frequency_cm-1": 31, "speed_km_per_s": 3.7, "lifetime_ps": 50, "percent_of_heat": 10.7}, {"branch": 3, "at": "q = (1/7, 0, 0)", "equivalent_wavevectors": 6, "frequency_cm-1": 50, "speed_km_per_s": 5.9, "lifetime_ps": 12, "percent_of_heat": 6.4}, {"branch": 3, "at": "q = (0, 1/7, 1/5)", "equivalent_wavevectors": 6, "frequency_cm-1": 67, "speed_km_per_s": 5.9, "lifetime_ps": 8.9, "percent_of_heat": 4.0}, {"branch": 3, "at": "q = (1/7, 0, 1/5)", "equivalent_wavevectors": 6, "frequency_cm-1": 66, "speed_km_per_s": 5.8, "lifetime_ps": 8.3, "percent_of_heat": 3.6}, {"branch": 1, "at": "q = (1/7, 0, 0)", "equivalent_wavevectors": 6, "frequency_cm-1": 28, "speed_km_per_s": 3.3, "lifetime_ps": 20, "percent_of_heat": 3.4}, {"branch": 2, "at": "q = (1/7, 0, 1/5)", "equivalent_wavevectors": 6, "frequency_cm-1": 39, "speed_km_per_s": 3.6, "lifetime_ps": 17, "percent_of_heat": 2.9}, {"branch": 2, "at": "q = (0, 0, 1/5)", "equivalent_wavevectors": 2, "frequency_cm-1": 26, "speed_km_per_s": 3.5, "lifetime_ps": 44, "percent_of_heat": 2.6}, {"branch": 1, "at": "q = (0, 0, 1/5)", "equivalent_wavevectors": 2, "frequency_cm-1": 26, "speed_km_per_s": 3.5, "lifetime_ps": 44, "percent_of_heat": 2.6}], "heat_capacity_weighted_anharmonic_linewidth_percent_of_frequency": 4.2, "cubic_forces_at_classical_thermal_displacements_percent_of_harmonic": 22, "four_phonon_percent_of_heat_carrying_phonons_scattering": 5, "tunnelling_percent_of_conductivity": 17}, "ground_state": {"method": "r²SCAN+U", "program": "dft", "energy_above_hull_meV_per_atom": 0, "magnetic_order": "ferromagnetic"}, "notes_on_the_results": {"notes": ["The conductivity would be 5% higher without four-phonon scattering, and unchanged in the relaxation-time approximation.", "Our own correction for the longest sound waves, which phono3py's mesh samples poorly, gives 16% of the conductivity.", "The grains' walls are taken to scatter every phonon. The conductivity in grains includes 0.70 W/(m K) of tunnelling, which was calculated again with the walls' scattering added to the modes' widths. The values by axis within one grain include tunnelling.", "Tunnelling isn't calculated again for the mean values without four-phonon scattering and with one isotope of each element, but is held at 0.70 W/(m K).", "By the fitted force constants, the lowest optical mode at Γ is 105 cm⁻¹, moving the atoms mostly perpendicular to c, with 45% of its kinetic energy on Na (20% on Na3 and 17% on Na2), 35% on Mn and 19% on O (19% on O3); and the lowest mode of the waves that double the cell, at A, is 60 cm⁻¹, moving the atoms mostly perpendicular to c, with 52% of its kinetic energy on Na (39% on Na3), 25% on Mn and 23% on O (23% on O3). A mode can be low because its atoms are heavy, so these shares needn't show which atom is held most loosely.", "At 300 K its phonons are strongly damped. Heat then also shifts their frequencies, which is left out, and can change the value by a third or more.", "A separate calculation of its harmonic spectrum, by frozen waves, found no imaginary mode at its own wavevectors."]}, "run_times": {"this_property": ["Drawing of randomly displaced supercells: 3 s on 4 vCPUs (AMD EPYC).", "r²SCAN+U single point, 60 runs (spin-polarised): from 19 s (75 atoms, 6 k-points) to 96 s (125 atoms, 12 k-points) on 16 vCPUs (AMD EPYC), summing to 42 min.", "PBEsol+U single point (25 atoms, 24 k-points, spin-polarised): 13 s on 4 vCPUs (AMD EPYC).", "PBEsol+U single point, 2 runs (25 atoms, spin-polarised): 14 s (144 k-points) and 14 s (150 k-points) on 16 vCPUs (AMD EPYC).", "PBEsol+U relaxation (25 atoms, 72 k-points, spin-polarised, 5 steps): 12 s on 16 vCPUs (AMD EPYC).", "PBEsol+U single point with band energies, 2 runs (25 atoms, 150 k-points, spin-polarised): 15 s (bands at 5 k-points) and 23 s (bands at 68 k-points) on 16 vCPUs (AMD EPYC).", "PBEsol+U DFPT permittivity and Born charges with their ground state (25 atoms, 81 k-points, further k-points of its own for the field's response, spin-polarised): 2.8 min on 16 vCPUs (AMD EPYC).", "phono3py and FourPhonon, phonon Boltzmann transport with three-phonon scattering and randomly sampled four-phonon processes, after a fit of force constants to given forces (25 atoms, 245 three-phonon q-points): 6.0 min on 16 vCPUs (Intel Xeon).", "Together these used 14 vCPU-hours."]}}